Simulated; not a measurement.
{"formula": "AgMn(SO4)2", "space_group": "C2/m", "property": "relaxed structure and formation energy", "method": {"name": "r²SCAN+U (U = 1.7 eV on Mn)", "program": "dft", "known_error": "On oxides and halides with a U in our tests, it missed measured formation enthalpies by 0.03 eV per atom and volumes by 1% on average. Its competing phases and elements may have used one too. Put on one zero, their energies agreed within 0.13 meV per atom in nine of ten, but about one magnetic run in fifty ended in another state."}, "notes": ["DFT took every step of the relaxation. No distortion of lower symmetry was looked for, except any that an order of spins or orbitals brings, so the crystal may be unstable against one.", "The hull is built from a list of measured and predicted phases of these elements, in the same method. Most of those were relaxed by a learned potential and then loosely by DFT, which in a few left the potential's cell as it was.", "The energies of the metals with a U, and of O₂, F₂ and Cl₂, each have a shift that is fitted to measured formation enthalpies.", "A label such as O1 counts that element's sites, in the structure's order.", "Through its 6 O, Ag shares edges with 2 Mn, and corners with 6 S. Through its 6 O, Mn shares edges with 2 Ag, and corners with 6 S. Through its 4 O, S shares corners with 3 Ag and 3 Mn.", "The formation energy is relative to fcc Ag, Mn's fitted energy, orthorhombic S₈ and O₂'s fitted energy.", "Its gap is called direct or indirect in the zone of the magnetic cell, which is twice as large as the crystal's primitive cell and folds its bands.", "In our tests on oxides, the gap in r²SCAN with a U missed measured ones by 0.5 eV on average, and was about as often too wide as too narrow.", "r²SCAN+U can choose the wrong magnetic order, or give one to a crystal that really has none."], "caution": "Some of these results are doubtful; see the notes after them.", "values": {"formation_energy_eV_per_atom": -1.496, "energy_above_hull_meV_per_atom": 0, "band_gap_eV": 0.45, "gap_is_direct": false, "least_direct_gap_eV": 0.49, "density_g_per_cm3": 3.92, "volume_Å3_per_atom": 12.54, "magnetic_order": "antiferromagnetic", "kind_of_order_is_decided_in_this_method": true, "net_moment_μB_per_formula_unit": 0.0, "dimensions_of_bonding": 3, "is_polar": false, "nearest_neighbours_Å": {"S–O": 1.44, "Mn–O": 1.89, "Ag–O": 2.39}, "neighbours": {"Ag": "6 O (2 at 2.39 and 4 at 2.57 Å)", "Mn": "6 O (2 at 1.89 and 4 at 2.09 Å) [MnO₆ octahedron, uneven bonds, angles 87 to 93°]", "S": "4 O (1 at 1.44, 2 at 1.49 and 1 at 1.50 Å)", "O1": "1 S at 1.50 Å and 1 Mn at 1.89 Å (S–O–Mn 139°)", "O2": "1 S at 1.44 Å and 1 Ag at 2.39 Å (S–O–Ag 137°)", "O3": "1 S at 1.49 Å, 1 Mn at 2.09 Å (S–O–Mn 135°) and 1 Ag at 2.57 Å"}, "shortest_distances_of_other_pairs_Å": {"Ag–Mn": 3.62}, "lowest_mixture_of_other_formulas": [{"formula": "Mn2(SO4)3", "space_group": "P2_1/c", "share_of_atoms": 0.708, "formation_energy_eV_per_atom": -1.668, "structure_is_from": "the Materials Project"}, {"formula": "Ag2SO4", "space_group": "Fddd", "share_of_atoms": 0.292, "formation_energy_eV_per_atom": -1.071, "structure_is_from": "the Materials Project"}], "energy_above_that_mixture_meV_per_atom": -2}, "structure": {"cell": {"a": 7.856, "b": 5.299, "c": 7.243, "beta": 93.5}, "sites": [["Ag", "2a", 0, 0, 0], ["Mn", "2c", 0, 0, 0.5], ["S", "4i", 0.3628, 0, 0.7221], ["O", "4i", 0.2381, 0, 0.5562], ["O", "4i", 0.2833, 0, 0.8966], ["O", "8j", 0.029, 0.2715, 0.2945]], "relaxed_in": "r²SCAN+U (U = 1.7 eV on Mn)", "before_relaxation": {"source": "a calculated one, made by putting other elements into a structure from the Materials Project or the Crystallography Open Database and relaxing it with the learned potential PET-OMat", "space_group": "C2/m", "cell": {"a": 8.055, "b": 5.403, "c": 7.365, "beta": 90.27}, "sites": [["Ag", "2a", 0, 0, 0], ["Mn", "2c", 0, 0, 0.5], ["S", "4i", 0.3509, 0, 0.7213], ["O", "4i", 0.2358, 0, 0.5595], ["O", "4i", 0.2658, 0, 0.8962], ["O", "8j", 0.0424, 0.2733, 0.294]]}}, "notes_on_the_results": {"notes": ["Another structure of this formula, one from our own calculations in space group P-1, lies 5 meV per atom below the crystal, which counts as a tie, and has nearly the same volume.", "Occupations of the d shells' natural orbitals, out of 1 for each spin, with U = 1.7 eV on Mn: Mn, majority 1.00, 0.99 × 3, 0.46 and minority 0.20, 0.13, 0.08, 0.06, 0.04.", "The electrons with a U may settle in several states, and this is the lowest that a search found in this cell."]}, "run_times": {"relaxation_and_ground_state": ["The learned potential PET-OMat, first guess at the structure, which DFT may not use (12 atoms): 8 s on 4 vCPUs (Intel Xeon).", "r²SCAN+U single point (12 atoms, 64 k-points, spin-polarised): 83 s on 4 vCPUs (AMD EPYC).", "r²SCAN+U search for the lowest filling of the orbitals, 4 runs (spin-polarised, light settings): from 8 s (12 atoms, 18 k-points) to 15 s (24 atoms, 12 k-points) on 4 vCPUs (Intel Xeon 6975P-C), summing to 44 s.", "r²SCAN+U single point, 8 runs (spin-polarised): from 6 s (12 atoms, 36 k-points, light settings) to 30 s (12 atoms, 384 k-points) on 4 vCPUs, summing to 2.3 min.", "r²SCAN+U single point, 2 runs (spin-polarised): 3 s (12 atoms, 63 k-points) and 8 s (48 atoms, 256 k-points) on one H100 GPU.", "r²SCAN+U single point, 25 runs (spin-polarised): from 7 s (24 atoms, 24 k-points, light settings) to 73 s (24 atoms, 512 k-points) on 16 vCPUs, summing to 8.9 min.", "r²SCAN+U relaxation, 2 runs (spin-polarised): 35 s (12 atoms, 240 k-points, 12 steps) and 3.0 min (48 atoms, 32 k-points, 7 steps) on 16 vCPUs.", "r²SCAN+U relaxation, 2 runs (12 atoms, spin-polarised): 23 s (128 k-points, 4 steps) and 29 s (96 k-points, 9 steps) on 4 vCPUs (Intel Xeon).", "r²SCAN+U single point with band energies, 2 runs (24 atoms, 144 k-points, spin-polarised): 26 s (bands at 38 k-points) and 48 s (bands at 234 k-points) on 16 vCPUs (AMD EPYC).", "Together these used 4.0 vCPU-hours and 11 s of an H100."]}}